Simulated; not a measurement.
{"material": "amorphous Ge₀.₆B₀.₄O₁.₈ on GaN", "family": "amorphous insulators on GaN and silicon carbide", "design": {"channel": "GaN", "host": "Ge", "guest": "B", "share": 0.4, "nitrogen": 0}, "what": "one cell of amorphous Ge₀.₆B₀.₄O₁.₈", "formula": "B18Ge27O81", "method": "Quenched from the melt with the learned potential PET-MAD, which also gave the vibrations, and relaxed with its cell in r²SCAN (our DFT code). The gap with vibrations is from one snapshot, so its difference from the gap at rest is noisy. A gap is at Γ. It passes over one filled level for every 20 anions, and up to as many empty ones that are spread over fewer than ten atoms. The optical permittivity is from r²SCAN in VASP.", "check_against_measurements": {"summary": "Barriers for holes were compared with 18 photoemission values from three groups, mostly of simple oxides on GaN. A change of insulator within one group's values was 0.63 eV off, against 1.03 eV for predicting no change, but among the metal oxides alone it was hardly better than predicting no change. Barriers for electrons failed the same check (1.6 eV off, no better than no change), and oxynitrides, the interface's own dipole and the other properties are unchecked.", "properties": {"barrier for holes": {"bar": "missed, with an error in a change of 0.63 eV, where 0.5 was allowed and predicting no change gives 1.03", "least_change_taken_as_resolved": "0.65 eV"}}, "failed": {"barrier for electrons": "an error in a change of 1.63 eV, against a bar of 0.50 and 1.60 for predicting no change"}}, "known_limit": "Against 12 measured cases on GaN and SiC, ten of this method's conduction edges were within about 0.8 eV, as often high as low. MgO's was about 3 eV too low, and that of an oxide of Al and Ti 1.5 eV too high. So a change in the barrier for electrons between insulators was no better than predicting none.", "caveats": ["By our own rule, a cell is partly crystallised if its cations' strongest Bragg peak is over half a perfect crystal's. Glassy ones have 0.15 to 0.4 of it, and some lie between.", "The hybrid's gaps of these glasses can miss those of real films by about 2 eV either way. Silica's is 9.9 eV against a measured 8.9 (Afanas'ev and Stesmans, 2000), and MgO's barriers on GaN are 2.3 eV for holes and 0.1 for electrons, against a measured 1.2 and 2.8 (Supardan and colleagues, 2019)."], "quench_ps": 14.4, "partly_crystallised": false, "density_g_cm3": 3.004, "optical_permittivity_zz": 2.376, "gap_ev": {"r2scan": 4.387, "hse06": 5.648, "dielectric_dependent_pbe0": 8.296, "dielectric_dependent_pbe0_with_vibrations": 7.771}, "cations": {"B": {"anions_around": 3.0, "median_bond_angstrom": 1.37}, "Ge": {"anions_around": 4.0, "median_bond_angstrom": 1.744}}, "largest_force_left_ev_angstrom": 0.049, "structure_from_learned_potential": {"lattice_angstrom": [[12.442, 0.0, 0.0], [0.0, 12.442, 0.0], [0.0, 0.0, 12.442]], "sites_fractional": [["O", 0.8288, 0.1717, 0.8871], ["O", 0.1759, 0.0068, 0.064], ["O", 0.59, 0.4824, 0.7127], ["O", 0.6224, 0.9466, 0.0875], ["Ge", 0.5115, 0.8649, 0.0685], ["O", 0.0485, 0.4927, 0.3335], ["O", 0.7898, 0.4931, 0.8356], ["B", 0.2236, 0.6036, 0.9019], ["B", 0.9546, 0.5238, 0.384], ["O", 0.7474, 0.8848, 0.7089], ["O", 0.5578, 0.5843, 0.8636], ["O", 0.423, 0.9406, 0.99], ["Ge", 0.8208, 0.9574, 0.6131], ["B", 0.1588, 0.1704, 0.6119], ["O", 0.3256, 0.4912, 0.329], ["B", 0.1192, 0.2721, 0.4349], ["O", 0.8553, 0.3009, 0.7158], ["O", 0.6976, 0.5703, 0.0384], ["O", 0.2433, 0.8019, 0.6465], ["B", 0.3263, 0.8664, 0.6794], ["O", 0.857, 0.7476, 0.8497], ["O", 0.4566, 0.3906, 0.8927], ["O", 0.4186, 0.2275, 0.0569], ["Ge", 0.0869, 0.3269, 0.1392], ["O", 0.0107, 0.282, 0.4331], ["O", 0.7965, 0.0707, 0.134], ["B", 0.176, 0.7022, 0.19], ["O", 0.7902, 0.2656, 0.5066], ["O", 0.1802, 0.0109, 0.2887], ["O", 0.9641, 0.3091, 0.2025], ["O", 0.4986, 0.4736, 0.4131], ["B", 0.389, 0.0233, 0.5434], ["Ge", 0.3627, 0.3231, 0.9716], ["O", 0.1708, 0.2307, 0.521], ["O", 0.6343, 0.1648, 0.0081], ["O", 0.4604, 0.8247, 0.1924], ["B", 0.1004, 0.5249, 0.2428], ["Ge", 0.8841, 0.4334, 0.747], ["O", 0.6522, 0.1699, 0.6571], ["O", 0.5634, 0.3242, 0.5145], ["O", 0.0617, 0.3481, 0.0028], ["O", 0.9505, 0.9085, 0.5857], ["Ge", 0.3125, 0.35, 0.3386], ["O", 0.3374, 0.0328, 0.4463], ["Ge", 0.9443, 0.0969, 0.9104], ["O", 0.2821, 0.6727, 0.1865], ["O", 0.9487, 0.6151, 0.4431], ["O", 0.0084, 0.4456, 0.8119], ["Ge", 0.9611, 0.8421, 0.871], ["O", 0.2193, 0.6369, 0.798], ["Ge", 0.2128, 0.0845, 0.1754], ["O", 0.6608, 0.1579, 0.4104], ["Ge", 0.5319, 0.2153, 0.6006], ["O", 0.599, 0.1327, 0.2296], ["Ge", 0.7841, 0.2113, 0.6359], ["Ge", 0.0452, 0.989, 0.522], ["O", 0.3224, 0.6046, 0.9508], ["O", 0.9618, 0.0558, 0.2297], ["O", 0.462, 0.1, 0.5703], ["O", 0.3702, 0.8567, 0.7807], ["O", 0.4657, 0.2823, 0.7055], ["O", 0.9895, 0.0612, 0.4146], ["O", 0.1419, 0.9013, 0.4719], ["Ge", 0.2484, 0.9395, 0.389], ["Ge", 0.9451, 0.6228, 0.5824], ["O", 0.0665, 0.8175, 0.7825], ["O", 0.872, 0.4524, 0.3733], ["Ge", 0.1977, 0.1597, 0.8332], ["Ge", 0.1367, 0.8726, 0.0494], ["O", 0.1688, 0.2145, 0.1451], ["O", 0.7361, 0.9497, 0.5006], ["O", 0.266, 0.0383, 0.8471], ["Ge", 0.7922, 0.4865, 0.9781], ["O", 0.2283, 0.829, 0.9518], ["O", 0.6676, 0.9866, 0.329], ["B", 0.6109, 0.5765, 0.7687], ["Ge", 0.378, 0.7388, 0.2656], ["B", 0.3835, 0.2121, 0.1603], ["O", 0.3868, 0.3201, 0.454], ["O", 0.9152, 0.9729, 0.8495], ["O", 0.0759, 0.6475, 0.6257], ["O", 0.3705, 0.937, 0.6083], ["O", 0.0071, 0.8415, 0.0042], ["O", 0.1799, 0.3067, 0.3484], ["O", 0.3808, 0.298, 0.2285], ["B", 0.9333, 0.0207, 0.3294], ["Ge", 0.3219, 0.9195, 0.8956], ["O", 0.1344, 0.5703, 0.9584], ["B", 0.3674, 0.5328, 0.0206], ["Ge", 0.724, 0.2477, 0.9402], ["O", 0.9213, 0.5276, 0.0158], ["O", 0.3175, 0.4363, 0.0418], ["O", 0.4663, 0.5563, 0.0668], ["Ge", 0.9193, 0.3245, 0.3341], ["O", 0.8513, 0.9486, 0.3446], ["O", 0.8937, 0.4992, 0.6252], ["O", 0.3506, 0.1103, 0.1891], ["O", 0.1048, 0.0747, 0.6154], ["O", 0.0987, 0.6316, 0.2178], ["O", 0.6701, 0.6595, 0.7263], ["O", 0.772, 0.3532, 0.0208], ["O", 0.9679, 0.0882, 0.0485], ["B", 0.7538, 0.9594, 0.394], ["B", 0.6396, 0.0923, 0.3231], ["B", 0.4236, 0.5344, 0.3577], ["O", 0.6573, 0.3047, 0.8325], ["Ge", 0.7773, 0.7486, 0.7314], ["O", 0.0593, 0.1518, 0.8544], ["O", 0.1467, 0.8069, 0.1714], ["O", 0.2548, 0.2639, 0.9065], ["O", 0.8543, 0.0902, 0.6457], ["O", 0.4499, 0.6389, 0.3335], ["O", 0.314, 0.8196, 0.3605], ["O", 0.1454, 0.4505, 0.1765], ["B", 0.9045, 0.0709, 0.1364], ["B", 0.4831, 0.3746, 0.4602], ["O", 0.5684, 0.7571, 0.0008], ["O", 0.2114, 0.2055, 0.7008], ["B", 0.7494, 0.2234, 0.4146], ["Ge", 0.5712, 0.6185, 0.997], ["Ge", 0.0338, 0.4738, 0.9476], ["Ge", 0.5418, 0.3688, 0.7851], ["Ge", 0.6589, 0.0773, 0.1139], ["Ge", 0.1484, 0.7251, 0.7163], ["O", 0.853, 0.7207, 0.617], ["O", 0.8057, 0.2415, 0.3223]]}, "structure_after_r2scan": {"lattice_angstrom": [[12.339, -0.187, -0.259], [-0.187, 11.939, 0.056], [-0.259, 0.056, 12.962]], "sites_fractional": [["O", 0.803, 0.1451, 0.8951], ["O", 0.1613, 0.0065, 0.0607], ["O", 0.5606, 0.4799, 0.7163], ["O", 0.6072, 0.9737, 0.0789], ["Ge", 0.5055, 0.8718, 0.0659], ["O", 0.0556, 0.5135, 0.3368], ["O", 0.8011, 0.5076, 0.8126], ["B", 0.2348, 0.6174, 0.906], ["B", 0.9639, 0.533, 0.3906], ["O", 0.7554, 0.8785, 0.6914], ["O", 0.5462, 0.5995, 0.8555], ["O", 0.3955, 0.9313, 0.9992], ["Ge", 0.8304, 0.9458, 0.5978], ["B", 0.1549, 0.1672, 0.6128], ["O", 0.3414, 0.4885, 0.3425], ["B", 0.1337, 0.2677, 0.4398], ["O", 0.8537, 0.2885, 0.7305], ["O", 0.7065, 0.5794, 0.012], ["O", 0.202, 0.8458, 0.6863], ["B", 0.3059, 0.8906, 0.6872], ["O", 0.8144, 0.7467, 0.8586], ["O", 0.4529, 0.383, 0.8965], ["O", 0.3855, 0.222, 0.0524], ["Ge", 0.0822, 0.3289, 0.152], ["O", 0.0247, 0.283, 0.438], ["O", 0.7918, 0.0921, 0.1487], ["B", 0.2024, 0.6905, 0.1707], ["O", 0.7895, 0.2675, 0.5178], ["O", 0.1777, 0.9853, 0.279], ["O", 0.9611, 0.3109, 0.2147], ["O", 0.5174, 0.469, 0.4248], ["B", 0.3858, 0.0103, 0.5365], ["Ge", 0.3485, 0.3321, 0.9711], ["O", 0.1841, 0.2259, 0.526], ["O", 0.6325, 0.2044, 0.0269], ["O", 0.4742, 0.8214, 0.1885], ["B", 0.1084, 0.5333, 0.2487], ["Ge", 0.8964, 0.4275, 0.7471], ["O", 0.6574, 0.1535, 0.6639], ["O", 0.567, 0.3222, 0.5402], ["O", 0.0542, 0.3584, 0.0223], ["O", 0.9564, 0.8898, 0.57], ["Ge", 0.3249, 0.3421, 0.3355], ["O", 0.3488, 0.0198, 0.4353], ["Ge", 0.9309, 0.0898, 0.9178], ["O", 0.3036, 0.6471, 0.1865], ["O", 0.9581, 0.6213, 0.4548], ["O", 0.0175, 0.4357, 0.8227], ["Ge", 0.9382, 0.8214, 0.8834], ["O", 0.2286, 0.6476, 0.8045], ["Ge", 0.2025, 0.0735, 0.1754], ["O", 0.6538, 0.1648, 0.4132], ["Ge", 0.5341, 0.2019, 0.6135], ["O", 0.5959, 0.1487, 0.2347], ["Ge", 0.7881, 0.202, 0.6389], ["Ge", 0.0575, 0.9708, 0.5116], ["O", 0.3347, 0.6286, 0.9569], ["O", 0.9626, 0.0504, 0.2276], ["O", 0.4619, 0.0834, 0.5756], ["O", 0.3677, 0.904, 0.7771], ["O", 0.4614, 0.2574, 0.714], ["O", 0.0049, 0.0491, 0.4061], ["O", 0.1513, 0.8813, 0.4628], ["Ge", 0.2539, 0.9228, 0.3799], ["Ge", 0.9538, 0.6158, 0.5888], ["O", 0.016, 0.7513, 0.7974], ["O", 0.8821, 0.4537, 0.3791], ["Ge", 0.1749, 0.1816, 0.8366], ["Ge", 0.1297, 0.867, 0.0317], ["O", 0.1554, 0.2083, 0.1528], ["O", 0.7414, 0.9469, 0.4886], ["O", 0.2674, 0.0781, 0.8677], ["Ge", 0.8036, 0.5058, 0.9503], ["O", 0.1938, 0.8537, 0.9135], ["O", 0.6695, 0.9935, 0.3237], ["B", 0.5877, 0.581, 0.7618], ["Ge", 0.3961, 0.729, 0.2615], ["B", 0.3674, 0.2134, 0.156], ["O", 0.4121, 0.2944, 0.435], ["O", 0.9282, 0.963, 0.851], ["O", 0.0865, 0.6516, 0.6287], ["O", 0.3442, 0.9236, 0.5943], ["O", 0.9954, 0.8187, 0.0101], ["O", 0.192, 0.2956, 0.3544], ["O", 0.3735, 0.3062, 0.2167], ["B", 0.9387, 0.0134, 0.3246], ["Ge", 0.3082, 0.9419, 0.8912], ["O", 0.1482, 0.579, 0.9607], ["B", 0.3783, 0.5488, 0.0225], ["Ge", 0.7242, 0.2537, 0.937], ["O", 0.9318, 0.5572, 0.9924], ["O", 0.3215, 0.451, 0.041], ["O", 0.4836, 0.5648, 0.0602], ["Ge", 0.9278, 0.3222, 0.3434], ["O", 0.8515, 0.9423, 0.3398], ["O", 0.9229, 0.477, 0.6247], ["O", 0.3412, 0.1078, 0.1934], ["O", 0.1141, 0.0597, 0.6072], ["O", 0.1123, 0.6394, 0.2076], ["O", 0.6458, 0.6619, 0.7104], ["O", 0.804, 0.3642, 0.9896], ["O", 0.9514, 0.0722, 0.0506], ["B", 0.7559, 0.9588, 0.3863], ["B", 0.637, 0.1016, 0.3241], ["B", 0.4442, 0.5313, 0.3672], ["O", 0.6536, 0.3106, 0.8322], ["Ge", 0.7669, 0.7373, 0.7272], ["O", 0.0402, 0.1662, 0.8705], ["O", 0.1988, 0.7939, 0.1264], ["O", 0.2312, 0.3014, 0.8966], ["O", 0.8663, 0.083, 0.6348], ["O", 0.4758, 0.637, 0.3355], ["O", 0.3192, 0.8025, 0.3469], ["O", 0.1542, 0.4482, 0.1975], ["B", 0.8974, 0.0707, 0.1404], ["B", 0.4985, 0.3634, 0.4654], ["O", 0.5747, 0.776, 0.9951], ["O", 0.1769, 0.2166, 0.7056], ["B", 0.7506, 0.2232, 0.4269], ["Ge", 0.5782, 0.6323, 0.9823], ["Ge", 0.0412, 0.4809, 0.9501], ["Ge", 0.5279, 0.3599, 0.7898], ["Ge", 0.6538, 0.1025, 0.1216], ["Ge", 0.135, 0.7282, 0.7354], ["O", 0.8485, 0.6939, 0.6297], ["O", 0.8141, 0.2315, 0.3427]]}, "run_times": ["r²SCAN and HSE06 on the channel's crystal in our DFT code (4 atoms): 11 s on 16 vCPUs (Intel Xeon).", "melt, quench and vibrations of the glass with PET-MAD, 6 runs (126 atoms): 2,141 to 2,274 s each on 4 vCPUs (AMD EPYC).", "r²SCAN relaxation of the glass in our DFT code, 6 runs (126 atoms): 242 to 1,157 s each on 16 vCPUs (AMD EPYC, Intel Xeon).", "levels of the glass in our DFT code, once with HSE06 and twice with dielectric-dependent PBE0, 6 runs (126 atoms): 483 to 1,275 s each on 16 vCPUs (AMD EPYC, Intel Xeon).", "melt and quench of the insulator on the channel with PET-MAD, 10 runs (303 atoms): 736 to 1,977 s each on 16 vCPUs (AMD EPYC, Intel Xeon).", "r²SCAN relaxation of the stack in our DFT code, 10 runs (393 atoms): 445 to 1,421 s each on 16 vCPUs (AMD EPYC, Intel Xeon)."]}